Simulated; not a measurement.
{"material": "amorphous SiO₂/largely crystalline HfO₂ with an oxide layer of 75% Be and 25% In", "family": "dipole layers between amorphous silica and largely crystalline hafnia", "design": {"dopant": "In", "codopant": "Be", "share": 75}, "added_cations_1e14_per_cm2": {"Be": 5.44, "In": 1.81}, "method": "Learned potentials made this structure. NEP89 quenched the two films, and PET-MAD relaxed them, and then, with every mass set to 25 u, melted the middle of the stack at 5000 K, held it at 3200 K for 4.5 ps, cooled it to 1400 K in 9 ps and then to 100 K, and relaxed it. r²SCAN at 500 eV (PAW, Γ point, dipole correction) then relaxed it for up to 12 steps, towards 0.12 eV/Å. Atoms tagged 0 stayed where the potentials put them, and those tagged 2 moved as one body. The undoped stacks' and crystalline oxides' values were calculated beforehand in the DFT code, with the same PAW files. A threshold shift is the vacuum step of a blank, which is the same stack with a layer of HfO₂, less this stack's.", "check_against_measurements": "This method missed its check: for six elements, differences between mean shifts were 0.32 V off, where 0.25 was allowed and predicting no change gives 0.44. That supports a large change's direction, and not its size. The other quantities are unchecked. No measured shift was compared for Be. No measured shift was compared for In.", "limits": "There is no silicon channel, gate metal or fixed charge, and the layer was put at the interface by hand. The potentials have no explicit long-range electrostatics. PET-MAD's energies favour large dipoles more than r²SCAN's do, so it probably exaggerates differences between layers. The slab's free faces can set its gap. The melt's height is fixed by an assumed volume for each oxide, which the added thickness mostly repeats.", "note": "This is one small glass. Its step scatters from glass to glass by 0.6 to 1.2 V, depending on the layer, so only the mean of many is a prediction. A state's shares are as the DFT code divides it among the atoms, and another division would give other shares.", "zero_of_the_shifts": "The blank only adds HfO₂ to HfO₂, which should shift nothing, yet its vacuum step lies 0.26 ± 0.05 V from that of the stack with no layer, for an unknown cause. So the zero of these shifts is unsure by about that much, and those from the blank were mostly more negative than the measured ones.", "threshold_shift_of_all_cells_V": {"mean": 0.143, "standard_error": 0.076, "cells": 128, "mean_from_the_stack_with_no_layer": 0.407}, "r2SCAN": {"vacuum_step_hafnia_less_silica_eV": -1.617, "slab_gap_eV": 3.916, "highest_filled_state_shares": {"O": 0.94, "Si": 0.0, "Hf": 0.05, "Be": 0.0, "In": 0.0}, "lowest_empty_state_shares": {"O": 0.52, "Si": 0.03, "Hf": 0.05, "Be": 0.03, "In": 0.37}, "threshold_shift_V": -0.005, "largest_force_left_eV_per_angstrom": 0.082, "dopants": {"Be": {"effective_coordination_number": 3.34, "oxygen_bond_angstrom": 1.569, "share_of_its_oxygens_on_Si": 0.61, "share_of_its_oxygens_on_Hf": 0.39}, "In": {"effective_coordination_number": 4.87, "oxygen_bond_angstrom": 2.14, "share_of_its_oxygens_on_Si": 0.62, "share_of_its_oxygens_on_Hf": 0.38}}, "Si_O_Si_bridges": 40, "oxygens_on_one_Si": 16, "O_O_bonds": 0}, "structure_from_the_learned_potentials": {"cell_angstrom": [10.5, 10.5, 28.0], "elements": "O Si O Si O O O Si Si Si Si O O O O O O O Si O O O O O O O O Si Si O O O Si Si Si Si O O O O O Si O Si Si O O Si O O O Si Si Si O O Si O O O O O O O O O O Si Si O O Si O O O O Hf O Hf O Hf O O O O O O O Hf O O O O Hf O Hf Hf Hf Hf Hf O O O O O O O O Hf Hf O O O O O O O O Hf Hf O O Hf O Hf O O Hf O Hf O Hf O O Hf O Hf O Hf Hf O Hf O O Be O O Be O O Be Be O O Be In O Be In O O", "tags": "11100011011101111000110011011101001011001111000111100000000100000100000112211211111112122112122122112222121111211122211212222222211211212212112211111111111111111", "positions_angstrom": [[9.846, 6.148, 15.12], [4.105, 0.536, 11.882], [6.175, 2.906, 9.389], [8.991, 2.382, 6.406], [5.299, 9.043, 7.305], [9.316, 6.219, 5.32], [4.551, 9.685, 11.089], [8.663, 2.222, 11.71], [4.609, 7.704, 7.888], [1.712, 5.292, 13.446], [5.846, 4.365, 10.017], [3.077, 1.392, 10.885], [9.418, 9.768, 7.667], [1.183, 1.149, 14.146], [7.042, 5.395, 9.738], [2.311, 8.058, 10.988], [4.457, 5.052, 9.541], [3.86, 3.095, 8.193], [1.38, 1.75, 6.765], [6.755, 5.609, 5.312], [1.818, 6.717, 14.22], [4.53, 7.69, 9.487], [10.026, 8.776, 5.319], [5.055, 3.831, 6.054], [4.419, 7.358, 12.199], [8.09, 1.494, 10.375], [8.08, 2.36, 7.76], [3.963, 8.196, 10.894], [9.627, 5.091, 11.502], [0.727, 5.249, 12.071], [10.437, 7.407, 7.518], [9.495, 3.514, 11.24], [5.292, 5.45, 5.986], [2.692, 6.386, 6.337], [2.589, 0.797, 9.442], [8.342, 5.941, 8.946], [6.746, 6.721, 16.027], [9.569, 5.71, 10.0], [0.071, 2.704, 6.678], [8.96, 0.892, 5.701], [2.012, 4.296, 9.841], [0.083, 0.262, 13.32], [2.974, 4.871, 12.502], [1.026, 9.066, 10.828], [9.948, 10.167, 6.169], [8.339, 5.241, 7.505], [8.464, 3.611, 5.487], [7.258, 1.745, 9.012], [7.549, 2.704, 12.79], [0.689, 9.584, 12.334], [5.262, 1.489, 12.323], [4.161, 2.634, 6.671], [5.199, 0.071, 7.82], [8.218, 5.172, 5.886], [0.951, 0.298, 6.167], [2.693, 2.35, 5.999], [10.4, 7.28, 5.887], [2.547, 5.174, 7.43], [3.906, 0.121, 8.798], [10.263, 8.474, 10.007], [8.208, 7.57, 8.786], [5.4, 6.366, 7.353], [3.919, 6.022, 5.303], [6.625, 0.3, 8.528], [1.715, 1.569, 8.328], [5.695, 4.182, 11.624], [4.995, 1.237, 6.694], [9.597, 8.398, 8.517], [3.162, 4.442, 8.758], [3.12, 7.67, 7.231], [1.366, 6.71, 5.485], [7.228, 5.258, 16.416], [4.798, 8.164, 16.863], [1.776, 9.67, 22.693], [1.777, 6.172, 22.697], [5.539, 3.601, 14.052], [1.741, 2.615, 16.045], [1.774, 2.67, 22.693], [1.352, 9.9, 17.065], [9.717, 1.227, 12.371], [9.694, 4.27, 18.542], [8.012, 0.211, 17.52], [2.951, 6.083, 17.934], [10.441, 1.024, 16.711], [0.6, 4.217, 17.002], [4.181, 4.423, 20.684], [5.909, 4.326, 16.896], [9.431, 4.428, 20.682], [2.927, 7.921, 22.269], [3.366, 1.817, 15.01], [8.364, 2.796, 18.378], [9.434, 7.92, 20.684], [5.312, 6.224, 19.054], [2.923, 0.921, 22.266], [6.702, 0.923, 20.88], [0.905, 6.048, 16.113], [0.341, 9.67, 21.164], [5.592, 6.172, 21.168], [3.884, 7.717, 18.58], [9.619, 7.872, 18.542], [9.428, 0.927, 20.681], [1.456, 4.423, 20.879], [9.467, 9.674, 22.632], [9.465, 2.675, 22.633], [7.799, 4.616, 14.974], [9.469, 6.172, 22.639], [8.397, 5.395, 17.513], [4.48, 6.727, 14.673], [8.263, 0.511, 15.549], [5.063, 2.547, 15.823], [6.706, 4.424, 20.878], [3.441, 3.567, 16.787], [5.21, 0.824, 16.959], [7.102, 2.105, 15.311], [4.177, 0.922, 20.683], [7.028, 6.172, 22.696], [4.218, 9.673, 22.641], [5.31, 9.668, 19.043], [4.37, 4.552, 18.386], [8.173, 0.923, 22.265], [2.348, 1.229, 17.478], [4.218, 6.17, 22.637], [8.177, 7.921, 22.268], [1.461, 7.922, 20.877], [2.924, 4.42, 22.267], [7.025, 2.674, 22.695], [6.708, 7.921, 20.879], [5.588, 2.673, 21.167], [7.027, 9.671, 22.694], [9.447, 1.197, 18.566], [6.921, 9.655, 15.412], [5.589, 9.671, 21.168], [4.857, 2.656, 19.019], [7.78, 8.158, 18.172], [0.338, 2.673, 21.164], [8.726, 5.666, 12.671], [8.175, 4.423, 22.267], [1.452, 0.922, 20.877], [4.031, 0.801, 18.558], [0.34, 6.173, 21.168], [0.324, 2.614, 19.117], [6.464, 9.341, 17.315], [4.183, 7.928, 20.686], [4.215, 2.672, 22.636], [8.786, 5.585, 14.197], [0.522, 7.932, 16.975], [0.021, 6.151, 19.06], [2.043, 4.717, 11.23], [9.577, 10.104, 14.38], [1.5, 10.198, 9.827], [2.647, 0.514, 14.401], [5.902, 2.834, 12.557], [10.474, 9.712, 18.911], [2.388, 9.614, 15.382], [7.206, 3.306, 14.275], [3.291, 8.298, 13.96], [3.366, 10.308, 13.175], [5.347, 7.151, 15.822], [4.934, 5.463, 13.092], [1.459, 4.281, 14.661], [2.751, 9.426, 18.443]]}, "structure_after_r2SCAN": {"cell_angstrom": [10.5, 10.5, 28.0], "elements": "O Si O Si O O O Si Si Si Si O O O O O O O Si O O O O O O O O Si Si O O O Si Si Si Si O O O O O Si O Si Si O O Si O O O Si Si Si O O Si O O O O O O O O O O Si Si O O Si O O O O Hf O Hf O Hf O O O O O O O Hf O O O O Hf O Hf Hf Hf Hf Hf O O O O O O O O Hf Hf O O O O O O O O Hf Hf O O Hf O Hf O O Hf O Hf O Hf O O Hf O Hf O Hf Hf O Hf O O Be O O Be O O Be Be O O Be In O Be In O O", "tags": "11100011011101111000110011011101001011001111000111100000000100000100000112211211111112122112122122112222121111211122211212222222211211212212112211111111111111111", "positions_angstrom": [[9.759, 5.8, 15.179], [4.019, 0.398, 11.877], [6.208, 2.868, 9.399], [8.991, 2.382, 6.406], [5.299, 9.043, 7.305], [9.316, 6.219, 5.32], [4.522, 9.586, 11.064], [8.65, 2.14, 11.624], [4.609, 7.704, 7.888], [1.63, 5.117, 13.376], [5.862, 4.326, 10.014], [2.946, 1.245, 10.915], [9.418, 9.768, 7.667], [1.066, 0.95, 14.221], [7.03, 5.386, 9.724], [2.295, 7.967, 11.025], [4.454, 5.007, 9.581], [3.86, 3.095, 8.193], [1.38, 1.75, 6.765], [6.755, 5.609, 5.312], [1.607, 6.548, 14.12], [4.51, 7.622, 9.478], [10.026, 8.776, 5.319], [5.055, 3.831, 6.054], [4.416, 7.222, 12.185], [8.109, 1.317, 10.339], [8.08, 2.36, 7.76], [3.957, 8.091, 10.9], [9.505, 5.006, 11.479], [0.613, 4.979, 12.041], [10.437, 7.407, 7.518], [9.198, 3.511, 11.006], [5.292, 5.45, 5.986], [2.692, 6.386, 6.337], [2.557, 0.729, 9.414], [8.342, 5.941, 8.946], [6.545, 6.205, 15.732], [9.547, 5.753, 10.036], [0.071, 2.704, 6.678], [8.96, 0.892, 5.701], [1.97, 4.243, 9.778], [0.007, 0.245, 13.175], [2.895, 4.744, 12.417], [1.044, 9.0, 10.761], [9.948, 10.167, 6.169], [8.339, 5.241, 7.505], [8.464, 3.611, 5.487], [7.281, 1.71, 9.005], [7.533, 2.458, 12.753], [0.69, 9.612, 12.218], [5.173, 1.367, 12.283], [4.161, 2.634, 6.671], [5.199, 0.071, 7.82], [8.218, 5.172, 5.886], [0.951, 0.298, 6.167], [2.693, 2.35, 5.999], [10.4, 7.28, 5.887], [2.547, 5.174, 7.43], [3.906, 0.121, 8.798], [10.241, 8.432, 10.008], [8.208, 7.57, 8.786], [5.4, 6.366, 7.353], [3.919, 6.022, 5.303], [6.625, 0.3, 8.528], [1.715, 1.569, 8.328], [5.734, 4.07, 11.617], [4.995, 1.237, 6.694], [9.597, 8.398, 8.517], [3.162, 4.442, 8.758], [3.12, 7.67, 7.231], [1.366, 6.71, 5.485], [7.11, 4.855, 16.352], [4.641, 7.734, 16.76], [1.488, 9.242, 22.558], [1.489, 5.744, 22.562], [5.519, 3.37, 14.017], [1.692, 2.354, 15.873], [1.487, 2.241, 22.558], [1.1, 9.522, 16.93], [9.95, 1.422, 12.227], [9.527, 3.863, 18.386], [7.608, -0.046, 17.476], [2.716, 5.729, 17.727], [10.009, 0.347, 16.592], [0.472, 3.813, 16.878], [3.894, 3.994, 20.549], [5.81, 3.917, 16.867], [9.143, 4.0, 20.547], [2.639, 7.493, 22.134], [3.315, 1.538, 14.873], [8.182, 2.449, 18.117], [9.147, 7.492, 20.549], [5.053, 5.833, 18.927], [2.636, 0.492, 22.131], [6.414, 0.495, 20.745], [0.872, 5.702, 16.09], [0.053, 9.242, 21.029], [5.304, 5.744, 21.033], [3.651, 7.342, 18.441], [9.379, 7.432, 18.404], [9.14, 0.498, 20.546], [1.168, 3.994, 20.744], [9.18, 9.246, 22.497], [9.178, 2.246, 22.498], [7.848, 4.148, 15.025], [9.181, 5.744, 22.504], [8.202, 5.14, 17.509], [4.193, 6.384, 14.627], [8.108, 0.115, 15.45], [4.993, 2.207, 15.717], [6.418, 3.995, 20.743], [3.34, 3.248, 16.653], [4.936, 0.43, 16.816], [6.955, 1.691, 15.196], [3.89, 0.493, 20.548], [6.74, 5.743, 22.561], [3.93, 9.245, 22.506], [5.028, 9.259, 18.917], [4.191, 4.147, 18.273], [7.885, 0.494, 22.13], [2.062, 0.902, 17.306], [3.93, 5.741, 22.502], [7.89, 7.493, 22.132], [1.173, 7.493, 20.742], [2.636, 3.991, 22.132], [6.737, 2.246, 22.559], [6.42, 7.492, 20.744], [5.3, 2.245, 21.032], [6.739, 9.242, 22.559], [9.139, 0.768, 18.451], [6.818, 9.204, 15.317], [5.301, 9.243, 21.033], [4.619, 2.241, 18.887], [7.562, 7.814, 17.995], [0.051, 2.244, 21.029], [8.649, 5.469, 12.729], [7.888, 3.994, 22.132], [1.165, 0.493, 20.742], [3.757, 0.397, 18.402], [0.053, 5.745, 21.033], [0.062, 2.167, 18.984], [6.236, 9.013, 17.199], [3.895, 7.499, 20.551], [3.927, 2.243, 22.501], [8.715, 5.25, 14.246], [0.358, 7.578, 16.897], [-0.15, 5.737, 18.934], [1.942, 4.55, 11.184], [9.294, 10.083, 13.967], [1.549, 10.015, 9.651], [2.548, 0.228, 14.367], [5.879, 2.679, 12.506], [10.208, 9.282, 18.822], [2.229, 9.334, 15.279], [7.162, 2.96, 14.246], [3.146, 8.043, 13.861], [3.282, 10.102, 13.132], [5.167, 6.739, 15.708], [4.88, 5.267, 13.064], [1.472, 4.084, 14.591], [2.522, 9.062, 18.296]]}, "run_times": ["melt and quench of 2 cells with the learned potential PET-MAD, 64 runs (161 atoms): 4,097 to 6,039 s each on 4 vCPUs (AMD EPYC).", "r²SCAN relaxation, 128 runs (161 atoms): 120 to 942 s each on 16 vCPUs (AMD EPYC, Intel Xeon).", "HSE06 single point, 4 runs (161 atoms): 430 to 622 s each on 16 vCPUs (AMD EPYC)."]}